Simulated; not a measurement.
{"formula": "GdCu2Sn2", "space_group": "P4/nmm", "property": "phonon-limited electrical resistivity", "method": {"name": "An attempt at harmonic phonons and their coupling to each spin's electrons by linear response in PBEsol, without spin–orbit coupling", "program": "dft", "known_error": "It leaves out magnons and disorder of the spins, and in our tests it gave 0.24 to 0.79 times the measured resistivities of seven magnets that are ordered at 300 K, and Fe's current a polarisation of 21%, against 77% measured in a film (arXiv:2412.20531), but no crystal in those tests has f electrons among its bands."}, "notes": ["It's in PBEsol since we don't run r²SCAN's linear response on magnets.", "The remaining notes are on the crystal's structure and ground state.", "A real form can lie above another if it is made at high pressure or temperature. DFT can also misrank two forms, as r²SCAN puts rutile above anatase, and hcp Co above bcc.", "r²SCAN puts grey tin, the reference for Sn, about 0.1 eV per atom too far below white tin, the metal (against the real difference in Mehl et al., arXiv:2010.07168). So a metal's formation energy can be about 0.1 eV too high for each Sn atom, as our fit to measured intermetallics also finds, with a wide scatter. That changes its energy above the hull only where elemental Sn is a competing phase.", "r²SCAN can choose the wrong magnetic order in a metal."], "caution": "The crystal's structure or ground state is in some doubt; see the notes after the results.", "structure": {"origin_choice": 2, "cell": {"a": 4.382, "c": 10.632}, "sites": [["Gd", "2c", 0.25, 0.25, 0.2373], ["Cu", "2a", 0.75, 0.25, 0], ["Cu", "2c", 0.25, 0.25, 0.6376], ["Sn", "2b", 0.75, 0.25, 0.5], ["Sn", "2c", 0.25, 0.25, 0.8717]], "relaxed_in": "r²SCAN", "starting_structure": "a calculated one from the Materials Project"}, "values": {"resistivity_300K_microohm_cm": null}, "ground_state": {"method": "r²SCAN", "program": "dft", "energy_above_hull_meV_per_atom": 20, "magnetic_order": "antiferromagnetic"}, "notes_on_the_results": {"notes": ["No value is given. In PBEsol it has an imaginary harmonic phonon, of 4.0i meV at Γ. In this magnetic order the crystal may distort, or be held by its atoms' own motion, or the functional may be wrong. A mode this small can also come from too few k-points. Over the two modes of that frequency, Cu has 55% of the atoms' mean square displacement and Sn 39%. That displacement is 100% in the plane of a and b. Of the mean square motion between Cu and its nearest neighbours (Sn), nearly all is across the bonds. The run stops at the first phonon past about 2.5i meV, so any that it hadn't reached may be more strongly imaginary. For the linear response, the crystal was first relaxed again in PBEsol, where its volume is 2.2% smaller. The moments within its atoms' spheres are 3% below the ground state's. PBEsol treats the f electrons of Gd as ordinary band electrons, which is wrong where they are nearly localised.", "The remaining notes are on the crystal's structure and ground state.", "Another structure of this formula, one built by analogy with a form of GdCu₂Ge₂, in space group C2/m, lies 18 meV per atom below the crystal."]}, "run_times": {"this_property": ["PBEsol single point, 2 runs (10 atoms, spin-polarised): 14 s (64 k-points) and 49 s (432 k-points) on 4 vCPUs (Intel Xeon).", "PBEsol relaxation (10 atoms, 196 k-points, spin-polarised, 5 steps): 15 s on 16 vCPUs (Intel Xeon).", "PBEsol DFPT electron–phonon coupling with its ground state and Boltzmann resistivity, stopped early after an imaginary phonon (10 atoms, 216 k-points, 8-point q-mesh, spin-polarised): 9.7 min on 60 vCPUs (AMD EPYC).", "Together these used 9.9 vCPU-hours."]}}